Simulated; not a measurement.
{"series": "Wet etching by NH₂OH, by its O, with 3 further water molecules: Si–NHSiH₃, with OH or F on the centre", "what_changes": "the number of F groups on the centre", "about": "These values are gathered from the members' own records, and the series may have further members that aren't given here. A pair of members is compared in the methods that have both. The methods disagree on it if two put it in opposite orders, each by more than any stated margin, and it's otherwise too close to tell if one is within that margin. Signs are counted likewise. A percentage is null where the mean size is within the margin. Agreement between methods doesn't show that they're right.", "quantities": [{"quantity": "the free-energy barrier at 25 °C, in kJ/mol, as the largest rise from the separate reactants, their complex or an intermediate", "methods_and_checks": ["Each cluster is a free molecule, whose name gives the bond that breaks after a dash, or as atoms 1 and 2 of its SMILES, and one step's rate isn't a film's etch rate. The functionals' values are def2-TZVPD single points by PySCF 2.15.1, in SMD water unless another continuum is named, on B3LYP-D4's structures, which a learned potential proposed, and with B3LYP-D4's vibrations. Any CCSD(T) is Psi4 1.11's DLPNO, with MP2's correction to the basis limit and ωB97M-V's solvation. The separate reactants are the cluster alone, and the etchant with its waters, each at 1 mol/L but for water, which is pure. Every method's barrier is along the path whose top is the lowest found by ωB97M-V, though it may start from a minimum beside that path, and every method's highest free energy is on that same path, which needn't be the lowest by the other methods. These calculations missed their check against measurements. ωB97M-V's barriers are 13 kJ/mol (17%) off on average for molecules in water, and order 49 of 53 clearly different pairs rightly, but its differences are about as far off as the measured ones are large. Against films' etch rates it's 27 kJ/mol (30%) off for Si, Ge and their compounds, and 44 (54%) too low for metals' oxides. It orders only 24 of 35 clear pairs of films rightly, and wrongly makes nitride faster than silica in dilute HF, and Ge slower than Si in H₂O₂."], "members": [{"member": "Si(OH)₃–NHSiH₃", "note": "Associative.", "ωB97M-V": 80.9, "PBE0-D3(BJ)": 76.3, "r²SCAN-D4": 68.7, "LC-ωPBE-D3(BJ)": 79.0, "ωB97M-V in C-PCM": 89.5}, {"member": "SiF₃–NHSiH₃", "note": "Associative. Its record lists a doubt.", "ωB97M-V": 34.3, "PBE0-D3(BJ)": 42.2, "r²SCAN-D4": 38.8, "LC-ωPBE-D3(BJ)": 39.5, "CCSD(T)": 39.2, "ωB97M-V in C-PCM": 38.7}], "agreement": {"margin": 4.0, "all methods": {"on_each_member's_sign": {"agree": 2, "disagree": 0}, "on_each_pair's_order": {"agree": 1, "disagree": 0}}, "PBE0-D3(BJ) against ωB97M-V": {"on_each_member's_sign": {"agree": 2, "disagree": 0}, "on_each_pair's_order": {"agree": 1, "disagree": 0}, "mean_difference": 1.65, "mean_absolute_difference_as_percent_of_the_mean_size": 10.9, "mean_absolute_difference_in_changes_between_members_as_percent_of_their_mean_size": 26.8}, "r²SCAN-D4 against ωB97M-V": {"on_each_member's_sign": {"agree": 2, "disagree": 0}, "on_each_pair's_order": {"agree": 1, "disagree": 0}, "mean_difference": -3.85, "mean_absolute_difference_as_percent_of_the_mean_size": 14.5, "mean_absolute_difference_in_changes_between_members_as_percent_of_their_mean_size": 35.8}, "LC-ωPBE-D3(BJ) against ωB97M-V": {"on_each_member's_sign": {"agree": 2, "disagree": 0}, "on_each_pair's_order": {"agree": 1, "disagree": 0}, "mean_difference": 1.65, "mean_absolute_difference_as_percent_of_the_mean_size": 6.2, "mean_absolute_difference_in_changes_between_members_as_percent_of_their_mean_size": 15.2}, "ωB97M-V in C-PCM against ωB97M-V": {"on_each_member's_sign": {"agree": 2, "disagree": 0}, "on_each_pair's_order": {"agree": 1, "disagree": 0}, "mean_difference": 6.5, "mean_absolute_difference_as_percent_of_the_mean_size": 11.3, "mean_absolute_difference_in_changes_between_members_as_percent_of_their_mean_size": 9.0}}}, {"quantity": "the path's highest free energy above the separate reactants at 25 °C, in kJ/mol", "methods_and_checks": ["Each cluster is a free molecule, whose name gives the bond that breaks after a dash, or as atoms 1 and 2 of its SMILES, and one step's rate isn't a film's etch rate. The functionals' values are def2-TZVPD single points by PySCF 2.15.1, in SMD water unless another continuum is named, on B3LYP-D4's structures, which a learned potential proposed, and with B3LYP-D4's vibrations. Any CCSD(T) is Psi4 1.11's DLPNO, with MP2's correction to the basis limit and ωB97M-V's solvation. The separate reactants are the cluster alone, and the etchant with its waters, each at 1 mol/L but for water, which is pure. Every method's barrier is along the path whose top is the lowest found by ωB97M-V, though it may start from a minimum beside that path, and every method's highest free energy is on that same path, which needn't be the lowest by the other methods. These calculations missed their check against measurements. ωB97M-V's barriers are 13 kJ/mol (17%) off on average for molecules in water, and order 49 of 53 clearly different pairs rightly, but its differences are about as far off as the measured ones are large. Against films' etch rates it's 27 kJ/mol (30%) off for Si, Ge and their compounds, and 44 (54%) too low for metals' oxides. It orders only 24 of 35 clear pairs of films rightly, and wrongly makes nitride faster than silica in dilute HF, and Ge slower than Si in H₂O₂."], "members": [{"member": "Si(OH)₃–NHSiH₃", "ωB97M-V": 80.9, "PBE0-D3(BJ)": 76.3, "r²SCAN-D4": 68.7, "LC-ωPBE-D3(BJ)": 79.0, "ωB97M-V in C-PCM": 89.5}, {"member": "SiF₃–NHSiH₃", "ωB97M-V": 26.8, "PBE0-D3(BJ)": 26.3, "r²SCAN-D4": 23.2, "LC-ωPBE-D3(BJ)": 27.0, "CCSD(T)": 39.2, "ωB97M-V in C-PCM": 38.7}], "agreement": {"margin": 4.0, "all methods": {"on_each_member's_sign": {"agree": 2, "disagree": 0}, "on_each_pair's_order": {"agree": 1, "disagree": 0}}, "PBE0-D3(BJ) against ωB97M-V": {"on_each_member's_sign": {"agree": 2, "disagree": 0}, "on_each_pair's_order": {"agree": 1, "disagree": 0}, "mean_difference": -2.55, "mean_absolute_difference_as_percent_of_the_mean_size": 4.7, "mean_absolute_difference_in_changes_between_members_as_percent_of_their_mean_size": 7.6}, "r²SCAN-D4 against ωB97M-V": {"on_each_member's_sign": {"agree": 2, "disagree": 0}, "on_each_pair's_order": {"agree": 1, "disagree": 0}, "mean_difference": -7.9, "mean_absolute_difference_as_percent_of_the_mean_size": 14.7, "mean_absolute_difference_in_changes_between_members_as_percent_of_their_mean_size": 15.9}, "LC-ωPBE-D3(BJ) against ωB97M-V": {"on_each_member's_sign": {"agree": 2, "disagree": 0}, "on_each_pair's_order": {"agree": 1, "disagree": 0}, "mean_difference": -0.85, "mean_absolute_difference_as_percent_of_the_mean_size": 1.9, "mean_absolute_difference_in_changes_between_members_as_percent_of_their_mean_size": 3.9}, "ωB97M-V in C-PCM against ωB97M-V": {"on_each_member's_sign": {"agree": 2, "disagree": 0}, "on_each_pair's_order": {"agree": 1, "disagree": 0}, "mean_difference": 10.2, "mean_absolute_difference_as_percent_of_the_mean_size": 19.0, "mean_absolute_difference_in_changes_between_members_as_percent_of_their_mean_size": 6.1}}}, {"quantity": "the free energy of the whole reaction with the neutral reagent, between separate molecules with no explicit water at 25 °C, in kJ/mol", "methods_and_checks": ["Each cluster is a free molecule, whose name gives the bond that breaks after a dash, or as atoms 1 and 2 of its SMILES, and one step's rate isn't a film's etch rate. The functionals' values are def2-TZVPD single points by PySCF 2.15.1, in SMD water unless another continuum is named, on B3LYP-D4's structures, which a learned potential proposed, and with B3LYP-D4's vibrations. Any CCSD(T) is Psi4 1.11's DLPNO, with MP2's correction to the basis limit and ωB97M-V's solvation. The separate reactants are the cluster alone, and the etchant with its waters, each at 1 mol/L but for water, which is pure.", "Against eight measured equilibria, ωB97M-V's net reactions are 28 kJ/mol (109%) too favourable for the four in which HF replaces a borate's OH, and 6 (47%) off on average for the rest."], "members": [{"member": "Si(OH)₃–NHSiH₃", "ωB97M-V": -23.4, "PBE0-D3(BJ)": -19.6, "r²SCAN-D4": -26.5, "LC-ωPBE-D3(BJ)": -17.9, "CCSD(T)": -23.5, "ωB97M-V in C-PCM": -24.6}, {"member": "SiF₃–NHSiH₃", "ωB97M-V": -12.3, "PBE0-D3(BJ)": -8.4, "r²SCAN-D4": -16.9, "LC-ωPBE-D3(BJ)": -5.6, "CCSD(T)": -13.8, "ωB97M-V in C-PCM": -15.4}], "agreement": {"margin": 4.0, "all methods": {"on_each_member's_sign": {"agree": 2, "disagree": 0}, "on_each_pair's_order": {"agree": 1, "disagree": 0}}, "PBE0-D3(BJ) against ωB97M-V": {"on_each_member's_sign": {"agree": 2, "disagree": 0}, "on_each_pair's_order": {"agree": 1, "disagree": 0}, "mean_difference": 3.85, "mean_absolute_difference_as_percent_of_the_mean_size": 21.6, "mean_absolute_difference_in_changes_between_members_as_percent_of_their_mean_size": 0.9}, "r²SCAN-D4 against ωB97M-V": {"on_each_member's_sign": {"agree": 2, "disagree": 0}, "on_each_pair's_order": {"agree": 1, "disagree": 0}, "mean_difference": -3.85, "mean_absolute_difference_as_percent_of_the_mean_size": 21.6, "mean_absolute_difference_in_changes_between_members_as_percent_of_their_mean_size": 13.5}, "LC-ωPBE-D3(BJ) against ωB97M-V": {"on_each_member's_sign": {"agree": 2, "disagree": 0}, "on_each_pair's_order": {"agree": 1, "disagree": 0}, "mean_difference": 6.1, "mean_absolute_difference_as_percent_of_the_mean_size": 34.2, "mean_absolute_difference_in_changes_between_members_as_percent_of_their_mean_size": 10.8}, "CCSD(T) against ωB97M-V": {"on_each_member's_sign": {"agree": 2, "disagree": 0}, "on_each_pair's_order": {"agree": 1, "disagree": 0}, "mean_difference": -0.8, "mean_absolute_difference_as_percent_of_the_mean_size": 4.5, "mean_absolute_difference_in_changes_between_members_as_percent_of_their_mean_size": 12.6}, "ωB97M-V in C-PCM against ωB97M-V": {"on_each_member's_sign": {"agree": 2, "disagree": 0}, "on_each_pair's_order": {"agree": 1, "disagree": 0}, "mean_difference": -2.15, "mean_absolute_difference_as_percent_of_the_mean_size": 12.0, "mean_absolute_difference_in_changes_between_members_as_percent_of_their_mean_size": 17.1}}}]}